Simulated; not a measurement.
{"formula": "HfMoSn", "space_group": "I4mm", "property": "optical response and colour of a metal", "method": {"name": "r²SCAN", "program": "dft", "known_error": "In our tests on 21 metals, its reflectance near 633 nm missed the measured one by 4 percentage points in the median, but by 19 to 28 in copper, TiN and AuAl₂, and in an earlier test by 38 in VN."}, "notes": ["The spectrum is that of independent particles, without local fields or spin–orbit coupling. The free electrons' damping isn't calculated, but taken as 0.1 eV. The transitions between bands are smeared by 0.1 eV, and their lifetimes, which would smooth peaks and dips, are left out.", "A reflectance is a flat surface's at normal incidence, and the colour is that of its mirror reflection in daylight. They and ε are means over polarisations. The film is free-standing and has that mean ε, and the sunlight is AM1.5G. The sphere is far smaller than the wavelength, and a value for a range is a mean over photon energy."], "caution": "Some of these results are doubtful; see the notes after them.", "values": {"unscreened_plasma_energy_of_free_electrons_eV": null, "polarisation_of_plasmon_and_onset": "none, as they are those of the mean ε", "lowest_plasmon_eV": null, "interband_onset_eV": 0.53, "reflectance_percent": {"450 nm": 54, "550 nm": 54, "633 nm": 55, "650 nm": 54}, "permittivity_at_633_nm": {"ε1": 17, "ε2": 28}, "interband_ε2": {"0.5 eV": 0.53, "0.75 eV": 14, "1 eV": 31, "1.25 eV": 33, "1.5 eV": 30, "2 eV": 29, "3 eV": 21, "5 eV": 11}, "colour_CIELAB": {"L*": 79, "a*": -1, "b*": 1, "C*": 1}, "sunlight_absorbed_by_an_opaque_piece_percent": 45, "daylight_through_a_10_nm_film_percent": 15, "width_of_hyperbolic_range_eV": 0.0, "absorption_of_a_small_sphere_in_water_um2_per_um3": {"400 to 700 nm": 8.7, "700 to 1350 nm": 2.6}, "mean_interband_ε2_from_800_to_2500_nm": 23}, "structure": {"cell": {"a": 3.545, "c": 9.164}, "sites": [["Hf", "2a", 0, 0, 0], ["Mo", "2a", 0, 0, 0.3441], ["Sn", "2a", 0, 0, 0.6817]], "relaxed_in": "r²SCAN", "starting_structure": "a calculated one from the Alexandria database"}, "ground_state": {"method": "r²SCAN", "program": "dft", "energy_above_hull_meV_per_atom": 80, "magnetic_order": "none"}, "notes_on_the_results": {"notes": ["In this method it is a semimetal, whose few free carriers depend on how the Fermi level is smeared. Their plasma energy comes out about 1.0 eV (0.9 across c and 1.1 along c), which is too rough to count as a value, and the plasmon gets none either.", "Up to 8 eV, the mean ε₂ of the transitions between bands has a local peak of 34 at 1.2 eV. It first reaches 1 at 0.53 eV.", "The absorption of a small sphere of it in water has no strong, clear peak between 0.5 and 5 eV, but rises to 46 μm² per μm³ by 5 eV. The sphere's plasmon needs ε₁ near −3.5 and a small ε₂.", "From 3.77 eV to 4.05 eV, ε₁ is negative for one polarisation and positive for another, and that is the widest of several such stretches. But to count as hyperbolic it has to be larger in size than ε₂ in both, and no such range is 0.05 eV wide. Within that stretch it comes nearest at 3.82 eV, where ε is −1.7 + 21i across c and 1.6 + 20i along c.", "The remaining notes are on the crystal's structure and ground state.", "The ground state's bands, in r²SCAN, touch or overlap only slightly, and that functional can close a real gap.", "Spin–orbit coupling takes the ground state's density of states at the Fermi level from 0.13 to 0.17 per eV per atom."]}, "run_times": {"this_property": ["r²SCAN single point with independent-particle optics (3 atoms, 972 k-points, 486-point k-mesh for the optics, 55 bands, k·p interpolation between the k-points): 27 s on 4 vCPUs (AMD EPYC)."]}}